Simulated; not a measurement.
{"reaction": "GeCl2(OH)2 → GeCl(OH)2 + Cl", "what": "Loss of Cl from dichlorodihydroxygermane as a radical, in the gas", "ligands": {"OH": "hydroxo"}, "about": "Each species is calculated as one uncharged molecule in vacuum, in its lowest form found, whatever its form in a real solid, liquid or vapour. Molecules are chosen to fill series, and some have never been made.", "series": ["Loss of Cl from MCl2(OH)2 as a radical, in the gas", "Loss of X from Ge(OH)2X2 as a radical, in the gas", "Loss of Cl from GeCl2Z2 as a radical, in the gas", "Loss of Cl from GeClₙ(OH)₄₋ₙ as a radical, in the gas"], "method": {"program": "The DFT code, in Gaussian basis sets, with all electrons and scalar relativity (X2C).", "structures": "Shapes, conformers and spins were searched with the learned potential OrbMol-v2. The lowest few of each spin were then relaxed in PBE0-D3(BJ), which also gave the harmonic vibrations. That used x2c-TZVPPall on C and H, and the energies' basis on other atoms.", "energies": "Single points on those structures, each with a search for lower electronic states, in x2c-TZVPPall (quadruple zeta from K on) with added diffuse functions, and with no counterpoise correction. Open shells are unrestricted, and so is a singlet where that lowers it. Each species has the spin that is lowest in ωB97M-V, which is the main method. ωB97M(2) is a double hybrid.", "CCSD(T)": "On restricted Hartree–Fock orbitals, in x2c-TZVPPall, plus MP2's change on going to x2c-QZVPPall with added diffuse functions. Hf to Hg instead have cc-pwCVTZ-PP and cc-pwCVQZ-PP, with core potentials. The valence is correlated, with any shells just under it, and the rest is frozen. It isn't extrapolated to a complete basis.", "thermal_terms": "An ideal gas at 1 bar, of rigid rotors with PBE0-D3(BJ)'s unscaled harmonic vibrations. The entropy of modes under about 100 cm⁻¹ is damped by Grimme's formula. Only one conformer counts, so entropies and free energies of floppy molecules are rough. All the methods share these terms, and the spin–orbit shift.", "charges_and_bond_orders": "Intrinsic charges and spin populations come from the DFT code's own form of intrinsic atomic orbitals, and bond orders are Wiberg–Mayer indices in similar orbitals.", "spin_orbit_coupling": "Only degenerate radicals' first-order lowering is counted, from their PBE0 orbitals, or for a free atom from the DFT code's built-in PBE atom."}, "check_against_measurements": "On 36 measured main-group bond enthalpies (nearly all to H, halogens or alkyls, and none of them to Ga or In), ωB97M-V is off by a mean of 10 kJ/mol (3.1%), and passes the marks that were set beforehand. Its changes between like molecules are 18% off, and 40 of the 40 clear ones have the right sign. The other methods' mean errors are PBE0-D3(BJ) 4.7% on 39, r²SCAN-D4 5.4% on 39, ωB97M(2) 3.3%, CCSD(T) 3.3% on 38. Cases that the two ωB97M functionals were probably fitted to don't count for those.", "check_of_the_search": "Of 139 random reactions that were searched again, with 2.5 times the effort and other random starts, 0 of 263 species and 2 of 32 saddles came out over 4 kJ/mol lower. The largest fall in a barrier was 41 kJ/mol (13%). The reaction enthalpies moved by a mean of 0.1 kJ/mol (0.04%). That leaves out 1 whose repeat hadn't ended.", "products_less_reactants": {"enthalpy_at_298_K_kJ_per_mol": {"ωB97M-V": 386.3, "PBE0-D3(BJ)": 382.4, "r²SCAN-D4": 378.7, "ωB97M(2)": 391.9, "CCSD(T)": 391.1}, "agreement": "The 5 values agree on its sign. They span 13 kJ/mol, or 3% of ωB97M-V's.", "its_parts_kJ_per_mol": {"ωB97M-V electronic energy": 393.4, "spin–orbit shift": -3.7, "PBE0-D3(BJ) zero-point energy": -5.8, "heating to 298 K": 2.3}, "PBE0-D3(BJ)_entropy_at_298_K_J_per_mol_K": 136, "ωB97M-V_Gibbs_energy_at_1_bar_kJ_per_mol": {"298 K": 346, "500 K": 318, "700 K": 290}, "D3(BJ)_dispersion's_part_of_PBE0's_value_kJ_per_mol": 6.1}, "the_broken_bond_in_PBE0-D3(BJ)": {"ligand": "Cl", "distances_Å": {"Ge–Cl": 2.129}, "bond_order": 0.86, "relaxed_force_constant_N_per_m": 256, "ligand's_intrinsic_charge_e": -0.31, "ligand's_Bader_charge_e": -0.54, "electronic_energy_to_part_the_unrelaxed_fragments_kJ_per_mol": 396, "their_relaxation_afterwards_kJ_per_mol": {"the rest": -7, "the ligand": 0}}, "ceilings_on_the_rate": {"method": "A rough ceiling, as no path was searched: the equilibrium constant, times the rate at which the two products would rejoin if every collision of hard spheres 5 Å across did so, and at most kT/h. A barrier to rejoining, a change of spin or the need to line up makes the real rate lower, perhaps by powers of ten. It's the forward rate alone, in the high-pressure limit, so a small molecule at a reactor's pressure can be far slower, and a surface far faster. The rates aren't checked against measurements, and an error of 10 kJ/mol changes one 8-fold at 300 °C. The methods share their entropies, whose error can be tenfold too, and isn't in the spread.", "200 °C": {"log10_of_the_rate_per_s": {"ωB97M-V": -25.7, "PBE0-D3(BJ)": -25.2, "r²SCAN-D4": -24.8, "ωB97M(2)": -26.3, "CCSD(T)": -26.2}, "spread_across_methods_in_powers_of_ten": 1.5, "in_ωB97M-V": {"set_by": "the products' parting", "ΔH_kJ_per_mol": 386, "log10_of_the_prefactor_of_exp(−ΔH/RT)_per_s": 17.0}}, "300 °C": {"log10_of_the_rate_per_s": {"ωB97M-V": -18.2, "PBE0-D3(BJ)": -17.9, "r²SCAN-D4": -17.5, "ωB97M(2)": -18.7, "CCSD(T)": -18.7}, "spread_across_methods_in_powers_of_ten": 1.2, "in_ωB97M-V": {"set_by": "the products' parting", "ΔH_kJ_per_mol": 386, "log10_of_the_prefactor_of_exp(−ΔH/RT)_per_s": 17.0}}, "400 °C": {"log10_of_the_rate_per_s": {"ωB97M-V": -13.0, "PBE0-D3(BJ)": -12.7, "r²SCAN-D4": -12.4, "ωB97M(2)": -13.5, "CCSD(T)": -13.4}, "spread_across_methods_in_powers_of_ten": 1.0, "in_ωB97M-V": {"set_by": "the products' parting", "ΔH_kJ_per_mol": 386, "log10_of_the_prefactor_of_exp(−ΔH/RT)_per_s": 17.0}}}, "species": [{"species": "GeCl2(OH)2", "name": "dichlorodihydroxygermane", "formula": "H2Cl2GeO2", "spin": "singlet", "starts_relaxed": {"by the learned potential": 32, "by DFT, until clearly higher": 5}, "in_PBE0-D3(BJ)": {"bonds_to_the_centre": [{"ligand": "Cl", "count": 2, "distances_Å": {"Ge–Cl": 2.129}, "bond_order": 0.86, "relaxed_force_constant_N_per_m": 256, "ligand's_intrinsic_charge_e": -0.31}, {"ligand": "OH", "count": 2, "distances_Å": {"Ge–O": 1.737}, "bond_order": 0.83, "relaxed_force_constant_N_per_m": 444, "ligand's_intrinsic_charge_e": -0.38}], "angles_degrees": {"Cl–Ge–Cl": [108], "Cl–Ge–O": [110, 112], "O–Ge–O": [105]}, "centre's_charge_e": {"intrinsic": 1.39, "Bader": 2.26}, "dipole_moment_D": 0.7, "highest_filled_level_eV": -9.41, "orbital_gap_eV": 7.9, "zero_point_energy_kJ_per_mol": 80.0, "entropy_at_298_K_J_per_mol_K": 370, "strongest_harmonic_infrared_bands_[cm⁻¹,km/mol]": [[164, 135], [440, 125], [769, 120], [968, 139], [3897, 207]], "atoms_Å": "Ge 0.000 0.000 0.000; Cl -0.571 1.880 0.820; Cl 2.093 -0.232 0.313; O -0.921 -1.270 0.747; H -1.154 -1.069 1.656; O -0.354 -0.115 -1.697; H 0.362 0.215 -2.244"}}, {"species": "GeCl(OH)2", "name": "chlorodihydroxogermanium", "formula": "H2ClGeO2", "spin": "doublet", "⟨S²⟩_in_ωB97M-V": 0.754, "starts_relaxed": {"by the learned potential": 32, "by DFT, until clearly higher": 4}, "in_PBE0-D3(BJ)": {"bonds_to_the_centre": [{"ligand": "Cl", "count": 1, "distances_Å": {"Ge–Cl": 2.186}, "bond_order": 0.88, "relaxed_force_constant_N_per_m": 199, "ligand's_intrinsic_charge_e": -0.33}, {"ligand": "OH", "count": 2, "distances_Å": {"Ge–O": 1.764}, "bond_order": 0.89, "relaxed_force_constant_N_per_m": 377, "ligand's_intrinsic_charge_e": -0.38}], "angles_degrees": {"Cl–Ge–O": [110], "O–Ge–O": [101]}, "centre's_charge_e": {"intrinsic": 1.08, "Bader": 1.7}, "centre's_intrinsic_spin_population": 0.59, "dipole_moment_D": 1.65, "highest_filled_level_eV": -7.04, "orbital_gap_eV": 3.21, "zero_point_energy_kJ_per_mol": 74.2, "entropy_at_298_K_J_per_mol_K": 340, "strongest_harmonic_infrared_bands_[cm⁻¹,km/mol]": [[287, 134], [379, 82], [706, 139], [933, 139], [3889, 210]], "atoms_Å": "Ge 0.000 0.000 0.000; Cl 1.798 0.540 -1.121; O 0.253 0.264 1.725; H 1.057 -0.151 2.046; O -1.299 1.143 -0.338; H -1.447 1.266 -1.279"}}, {"species": "Cl", "name": "chlorine atom", "formula": "Cl", "smiles": "[Cl]", "spin": "doublet", "⟨S²⟩_in_ωB97M-V": 0.752}], "run_times": ["search over shapes, conformers and spins, with the learned potential OrbMol-v2, 2 runs (6 to 7 atoms): 32 to 36 s each on 4 vCPUs (AMD EPYC).", "PBE0-D3(BJ) relaxations and vibrations, in the DFT code, 3 runs (1 to 7 atoms): 5 to 477 s each on 4 vCPUs (AMD EPYC, Intel Xeon).", "single points in four functionals, with PBE0's charges and bond orders, in the DFT code, 3 runs (1 to 7 atoms): 7 to 103 s each on 4 vCPUs (AMD EPYC, Intel Xeon).", "CCSD(T) in a triple-zeta basis, and MP2 in a quadruple-zeta one, in the DFT code, 2 runs (6 to 7 atoms): 53 to 79 s each on 8 vCPUs (AMD EPYC).", "CCSD(T) in a triple-zeta basis, and MP2 in a quadruple-zeta one, in the DFT code (1 atoms): 4 s on 4 vCPUs (AMD EPYC).", "PBE0-D3(BJ) single points of the two unrelaxed fragments, in the DFT code (6 atoms): 5 s on 4 vCPUs (AMD EPYC)."]}